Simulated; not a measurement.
{"formula": "WMo3Se8", "space_group": "P-6m2", "property": "a calculation that gave no result", "of": {"calculation": "full electron–phonon transport", "settings": {"carriers": "electrons"}}, "method": {"name": "An attempt at the Boltzmann equation with all phonons and electron–phonon matrix elements in PBEsol at the structure given", "program": "ABINIT 10.8.3, and our DFT code for HSE06's bands"}, "caution": "The crystal's structure or ground state is in some doubt; see the notes after the results.", "structure": {"cell": {"a": 3.304, "c": 26.215}, "sites": [["W", "1a", 0, 0, 0], ["Mo", "1b", 0, 0, 0.5], ["Mo", "2h", "1/3", "2/3", 0.2502], ["Se", "2g", 0, 0, 0.187], ["Se", "2g", 0, 0, 0.3135], ["Se", "2h", "1/3", "2/3", 0.0635], ["Se", "2h", "1/3", "2/3", 0.4368]], "relaxed_in": "r²SCAN+rVV10", "starting_structure": "an ordered model of a disordered alloy, made by putting other elements into a structure from the Materials Project or the Crystallography Open Database and relaxing it with the learned potential PET-OMat"}, "ground_state": {"method": "r²SCAN+rVV10", "program": "our DFT code", "energy_above_hull_meV_per_atom": 0, "magnetic_order": "none"}, "notes_on_the_results": {"notes": ["The script that sets up and analyses its runs stopped with an error, which tells nothing about the crystal or the program.", "The remaining notes are on the crystal's structure and ground state.", "At its size, the gap in r²SCAN+rVV10 is typically 20 to 40% too narrow, by our tests, and can be under half the real one."]}, "run_times": {"this_calculation": ["ABINIT, PBEsol search for band valleys with its ground state (12 atoms, bands with spin–orbit coupling): 49 min on 32 vCPUs (AMD EPYC).", "ABINIT, PBEsol DFPT electron–phonon coupling with its ground state and iterative Boltzmann mobilities, unfinished (12 atoms, 50-point q-mesh, bands with spin–orbit coupling): 15 h on 60 vCPUs (AMD EPYC)."]}}